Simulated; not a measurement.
{"film": "Ru", "face": "Ru(0001)", "precursor": "Ru(PF3)5", "co_reactants": ["HI", "H2"], "about": "A calculated cycle of thermal atomic layer deposition (ALD), in growth on one face of the film itself, so it says nothing of nucleation on another material. Its values are calculated, and use a measurement only where they say so. The precursor and the process may never have been tried, and volatility wasn't calculated. * marks an adsorbed species, (g) a gas and (s) a solid. Formulas show which atoms are joined, and no multiple bonds.", "caveat": "In rev-vdW-DF2's tests of this slab with Cl, CO and an adatom, a finer k-mesh than the energies' moved an energy of adsorption by up to 0.01 eV (0.5%), a wider cell (where the site was the same) by 0.01 eV (0.6%), and more held layers by 0.07 eV (3.3%), where the percentages are of those energies' mean size.", "series": ["Thermal ALD on Ru(0001) with HI and then H2, in which the metal's precursor changes", "Thermal ALD on Ru(0001) from Ru(PF3)5, in which the co-reactant changes", "Thermal ALD from Ru(PF3)5 and HI and then H2, in which the film or its face changes"], "conditions": "Ru(PF3)5 at 10 Pa for 2 s, then HI at 100 Pa for 10 s, then H2 at 100 Pa for 10 s, each followed by 5 s in vacuum.", "method": {"slab": "The slab was cut from the crystal at rev-vdW-DF2's lattice (a = 2.711, c = 4.276 Å), and is 6.4 Å thick, with its lowest 50% of atoms held.", "dft": "Plane-wave PAW DFT in our DFT code. Each adsorbed fragment and each step was calculated alone on a slab about 11 to 14 Å wide. Learned potentials proposed poses and paths, and rev-vdW-DF2 gave the structures and the adsorbates' harmonic vibrations. r²SCAN+rVV10, optB88-vdW and RPBE are single points on those. optB88-vdW is close kin to rev-vdW-DF2, so their agreement shows little. RPBE has no dispersion, and can leave a molecule unbound on those structures, which acts as a false barrier to its landing, so its kinetics means little for bulky precursors.", "network": "The steps were listed by rule: the loss of each ligand, the scissions of small fragments, chosen transfers of H and of ligands, and the ways to volatile products. A step outside that list may be faster. A metal complex or silane that any of our cycles doses is taken only in the pose in which it lands, even where a step makes it on the face. Some have a form that is lower by 0.2 to about 2 eV, so such a step can be far too slow.", "rates": "Harmonic transition-state theory, on the adsorbates' own modes less a saddle's lowest, with those under 50 cm⁻¹ raised to that, and ideal gases with their full entropy. There's no tunnelling, and equivalent paths count once. Diffusion and a molecule's landing in its adsorbed state are assumed to have no barrier. An atom joins or leaves a solid, with no barrier, as a bare adatom. On a flat face a lone one usually lies well above the solid, so the last ligand may leave more easily at a real step or island. A metal atom can also do so with one of the face's O, as at a kink, and in a further run with one halogen. Either can give etching, which may or may not be real. Where DFT's layers of a compound film's own elements, or of Al or Zn, gather into islands, atoms also pass straight between those and the solids, which can speed etching as well as growth, though a step's values are a lone adatom's. Other atoms first have to leave theirs.", "simulation": "Our own mean-field rate equations, with 15 sites a nm² and nothing fitted to measurements, ran from the clean face for up to 100 cycles. Residues can go on building up for thousands, so even a growth that isn't marked as still changing may later fall, or stop. By-products never return, one with a metal, Si or B but no C or H leaves no faster than its vapour pressure in that functional allows (where it isn't also a reactant, and the calculated solids and 100 Pa of O2 can make it up; RPBE's is often many powers of ten above the others', and can give false etching), and the face keeps its structure. In a cycle, residues stay on top and block the face, and a solid that their chemical potentials favour is only noted. The precursor was also run by itself, on the steps that all its cycles on this face share, and once more with its metal's carbides, nitrides, oxides and phosphides free to grow and one atomic layer of the film within reach. Any carbon of its own can also become graphite, with no barrier, in a third such run, and in no other. In those three its own O, and its N except on a nitride, are crowded as its other fragments are. No other solid has a surface of its own, so the model can miss the growth of an oxide that ends a real window. The cycles ended sooner only where they repeated exactly, or were very slow to integrate. Any others are marked as still changing if their deposit varied by over 5% plus 0.005 atoms a nm² in the last 30, unless they swing. A swing's mean can depend on the time steps. Bare foreign adatoms that are under 1e-20 a site name no solid, unless the face also holds islands of them, or bare carbon chains. A gas whose solids weren't calculated is assumed to have another halide's vapour pressure: RuF3 takes RhF3's. In rev-vdW-DF2 at 300 °C, 37 pairs of one metal's like chlorides, bromides and iodides, of which at least one was under 100 Pa, differed by a mean 0.8 powers of ten (6% of the free energy of vaporisation), and Mo's and Rh's fluorides by up to 4.", "crowding": "A fragment's binding weakens as in DFT's layers of it, or of one with the same two or more atoms other than H, and steeply beyond the densest, which a small cell can make too sharp for a large ligand. Any other, and NH3, is raised by the layer's spreading pressure times its van der Waals footprint, and if it's volatile by at most its binding. Any attraction in DFT's layers is left out, unless single atoms gather into islands. A gas with a calculated vapour pressure counts as volatile above 1e-4 Pa, a sharp switch that can itself start or stop the growth. Only this cycle's own layers lend their curves, so another cycle on this face may crowd the same fragment differently. A molecule that may lie on top of the layer takes almost no room, so one that evaporates slowly can pile up past a layer. A metal complex's saddle is raised as its reactants are, and any other by the mean of its two sides. There are no hydrogen bonds between unlike species, so NH3 and H2O are hindered too much. In 5678 of our rev-vdW-DF2 calculations of a fragment or a saddle in a layer of another, made after this rule was chosen, the mean rise was 0.52 eV, and 0.80 eV by this rule, whose mean error was 0.50 eV (77% of the rises' mean size). 40% of those layers were of O, CO, Cl or F, and 75% on pure metals. A full layer can jam, since a step's products need their whole size in it, which can give a false lack of growth. Growth can be very sensitive to those sizes: making one residue 7% smaller cut one cycle's a hundredfold, and giving fragments that differ only in H their own sizes, in place of one, moved some onsets by over 200 K, in several functionals alike. The model also assumes that H crowds only H, that bare metal atoms crowd only each other, that a co-reactant's own O, N, halogen, Si, B, Al or Zn species crowd only each other (but for O beside a halide or oxide precursor), and that all the rest crowd each other. In DFT's layers those groups do crowd each other. The assumption stands in for a real layer's defects and for reactions on top of it, so the groups' amounts can add up to more than a real face holds. One further run has a single group."}, "checks_against_measurements": ["This model missed our pass mark against published processes (70% of each outcome right, and temperatures within 50 K, better than guessing their median and 75% in order). So did an earlier version, whose cases guided its changes. It ran at its own doses, on flat faces, and is fitted to no case, but wasn't built blind to any. Growth counted, self-limited or not, at any temperature that the paper tried, unless one foreign solid stayed favoured. The figures are rev-vdW-DF2's. Its new cases are too few for a pass. Of 6 processes that grew the metal, it grew it in 3, but all of those are just old cases with one more dose. In 6 that grew an oxide or a nitride, it grew no metal, but nothing else either. For 7 precursors, its temperatures of decomposition were a mean 219 K from the published ones (42% of the absolute temperature; +162 K with its sign), or 120 K (23%; +40 K) if their carbon can become graphite, against 85 K for guessing their median. Many of the published ones are only upper bounds, and one is disputed. On the old cases, which are no test of the changes, it grew the metal in 19 of the 24 that did (RPBE in 4, and rev-vdW-DF2 in 2 if every adsorbate crowds every other), and wrongly in 3 of the 11 that didn't. It was off by 78 K (16%; +58 K) in 18 lowest reported temperatures of growth, against 47 K for guessing, and by 267 K (50%; +255 K) in 8 of decomposition, or 126 K (24%; +37 K) with graphite, against 86 K. Temperatures outside 50 to 650 °C count as those ends, and without graphite 9 of the 15 precursors didn't decompose below 650 °C. Most of the processes that grew the metal burn the ligands of Ru, Rh or Ir, and none confirms the model's growth from a chloride, or of a silicide or an aluminide.", "Against the tabulated enthalpies of 26 whole reactions of 12 precursors (halides, carbonyls and RuO₄), for each molecule of precursor, the mean absolute error was 1.57 eV (47% of the mean size) in rev-vdW-DF2, 1.59 (47%) in r²SCAN+rVV10, 1.94 (57%) in optB88-vdW and 1.76 (52%) in RPBE. Every one was too far uphill in every method, so the methods' spread doesn't show this error. VASP repeated three of them in all but RPBE, and was a further 0.05 to 0.36 eV uphill (2% to 13% of the error). In rev-vdW-DF2, 93 differences between them of over 0.3 eV (5.1 on average) were 15% off, and 95% had the right sign. So rev-vdW-DF2 missed our pass mark (0.5 eV and 15%). For 3 that burn two precursors' ligands, the mean absolute error was 5.53 eV (8.9% of the mean size) in rev-vdW-DF2, 4.46 (7.1%) in r²SCAN+rVV10, 5.67 (9.1%) in optB88-vdW and 4.88 (7.8%) in RPBE. So rev-vdW-DF2 missed our pass mark (the same).", "Against 15 barriers of small molecules on Ru, Rh, Ir and NiAl, derived from measurements (three are those of functionals that match molecular beams, one of them RPBE), the mean absolute error was 0.41 eV (46% of the mean size) in rev-vdW-DF2, 0.50 (55%) in r²SCAN+rVV10, 0.35 (39%) in optB88-vdW and 0.16 (18%) in RPBE. On average rev-vdW-DF2 put the 7 from the gas 0.56 eV (77%) too low, the 5 splittings on the surface 0.29 eV (31%) too low and the 3 recombinations 0.28 eV (22%) too high. In rev-vdW-DF2, 29 differences between them of over 0.2 eV (0.87 on average) were 58% off, and 86% had the right sign. So rev-vdW-DF2 missed our pass mark (0.2 eV and 25%, with differences under 50% off and 85% right in sign). RPBE met it. Trends between faces are barely tested. No measured case had a halogen, a precursor or a large ligand, or was on Mo or a silicide.", "Against 9 binding energies of H, O and small molecules on Ru, Rh and Ir, derived from measurements, the mean absolute error was 0.33 eV (29% of the mean size) in rev-vdW-DF2, 0.49 (43%) in r²SCAN+rVV10, 0.33 (29%) in optB88-vdW and 0.29 (25%) in RPBE. In rev-vdW-DF2, all of them were too strong. RPBE's error is mostly that of NH₃ and two alkanes, which it binds too weakly or not at all. In rev-vdW-DF2, 7 differences between them of over 0.2 eV (0.61 on average) were 25% off, and 100% had the right sign. So rev-vdW-DF2 missed our pass mark (0.2 eV and 25%, with differences under 50% off and 85% right in sign). Trends between faces are barely tested. No measured case had a halogen, a precursor or a large ligand, or was on Mo or a compound."], "this_network": {"fragments": 27, "steps": {"with a saddle": 19, "with an estimated top": 1, "dropped, since a fragment of theirs falls apart by itself": 2}, "layers": 5}, "how_steps_are_given": "Each functional's list is the reaction energy and the barrier (electronic, in eV), and log10 of the rate constant per second at 200, 300 and 400 °C. All are for the bare face, and count from reactants that lie apart, so crowding changes them. A rate is the constant times each reactant's coverage, and a landing's is for one site at its dose's pressure. The bonds and the prefactor are rev-vdW-DF2's, and the prefactor goes with the electronic barrier at 300 °C. The lists of fastest steps rank only scissions, chosen transfers and desorption, and not additions or most other reverse steps, which may be faster.", "cycle": {"simulation": "rev-vdW-DF2's at 400 °C", "outcome": "no growth of Ru", "route": "A closed route for one unit of film, which doesn't run at any useful rate. It's pieced together from the commonest steps in any of that simulation's cycles, with a preference for taking up a co-reactant and for ordinary by-products. On balance this route takes up no HI.", "net": {"reaction": "Ru(PF3)5(g) + 15 H2(g) → Ru(s) + 5 PH3(g) + 15 HF(g)", "electronic energy, and free energy at 200, 300 and 400 °C with each gas at 1 bar, in eV": {"rev-vdW-DF2": [9.3, 5.83, 4.91, 4.02], "r²SCAN+rVV10": [10.5, 7.03, 6.11, 5.22], "optB88-vdW": [10.01, 6.54, 5.62, 4.73], "RPBE": [6.67, 3.19, 2.27, 1.39]}, "agreement": "The functionals agree on the sign at 300 °C, where they differ by up to 3.84 eV, or 81% of its mean size.", "by_other_methods": {"about": "Enthalpy at 298 K, partly from measurement. The gases and the solid's free atoms are in each method, in Gaussians, with rev-vdW-DF2's vibrations. The atoms condense by their elements' measured enthalpies of sublimation (CRC Handbook, 2000), and a compound forms from its elements in rev-vdW-DF2. It has no spin–orbit coupling, whose lowering of a heavy atom would put deposition further downhill. No rate or simulation uses it. Against the tabulated enthalpies of 12 reductions of gaseous halides and oxides by H₂, the mean absolute error was 0.46 eV (20% of the mean size) in ωB97M-V, 0.55 (23%) in ωB97M(2) and 0.35 (15%) in CCSD(T). So ωB97M-V missed our pass mark (0.5 eV and 15%). On the 26 reactions by which the slabs' methods were checked, the mean absolute error was 0.72 eV (21% of the mean size) in ωB97M-V, 0.85 (25%) in ωB97M(2) and 0.32 (9.4%) in CCSD(T). On the 3 that burn ligands, the mean absolute error was 1.68 eV (2.7% of the mean size) in ωB97M-V, 1.68 (2.7%) in ωB97M(2) and 0.32 (2.1%) in CCSD(T) (on the 1 that gave a value). No scored case had Rh or Ir.", "enthalpy_at_25_°C_eV": {"CCSD(T)": 9.1, "ωB97M-V": 9.56, "ωB97M(2)": 9.89}}}, "doses": [{"dose": "Ru(PF3)5", "sum": "Ru(PF3)5(g) → Ru(s) + 15 F* + 5 P*", "steps": [{"step": "Ru(PF3)5(g) → Ru(PF3)5*", "rev-vdW-DF2": [-0.51, 0.0, 3.5, 2.9, 2.4], "r²SCAN+rVV10": [-0.79, 0.0, 3.5, 3.5, 3.5], "optB88-vdW": [-0.74, 0.0, 3.5, 3.5, 3.5], "RPBE": [0.42, 0.42, -6.3, -5.2, -4.5]}, {"step": "Ru(PF3)5* → Ru(PF3)4* + PF3*", "rev-vdW-DF2": [-2.85, 0.44, 6.7, 7.5, 8.1], "r²SCAN+rVV10": [-3.44, 0.15, 9.8, 10.0, 10.2], "optB88-vdW": [-2.67, 0.4, 7.1, 7.8, 8.3], "RPBE": [-1.14, 1.64, -6.1, -3.1, -1.0], "bonds_at_the_saddle": "Ru–P 2.33 Å", "log10_prefactor": 11.4}, {"step": "Ru(PF3)4* → Ru(PF3)3* + PF3*", "rev-vdW-DF2": [-1.27, 0.03, 11.9, 11.9, 11.9], "r²SCAN+rVV10": [-1.18, 0.01, 12.0, 12.1, 12.1], "optB88-vdW": [-1.29, 0.05, 11.7, 11.7, 11.8], "RPBE": [-1.86, 0.07, 11.4, 11.5, 11.6], "bonds_at_the_saddle": "Ru–P 2.37 Å", "log10_prefactor": 12.2}, {"step": "Ru(PF3)3* → Ru(PF3)2* + PF3*", "rev-vdW-DF2": [-0.15, 0.42, 8.2, 8.9, 9.5], "r²SCAN+rVV10": [-0.29, 0.38, 8.6, 9.3, 9.8], "optB88-vdW": [-0.1, 0.4, 8.3, 9.0, 9.6], "RPBE": [0.03, 0.57, 6.5, 7.5, 8.3], "bonds_at_the_saddle": "Ru–P 3.30 Å", "log10_prefactor": 12.6}, {"step": "Ru(PF3)2* → Ru(PF3)* + PF3*", "rev-vdW-DF2": [-0.6, 8.4, 9.1, 9.6], "r²SCAN+rVV10": [-0.61, 0.47, 7.4, 8.3, 8.9], "optB88-vdW": [-0.58, 0.35, 8.8, 9.4, 9.9], "RPBE": [-0.52, 0.31, 9.1, 9.7, 10.1], "bonds_at_the_saddle": "Ru–P 3.33 Å", "log10_prefactor": 12.5}, {"step": "Ru(PF3)* → Ru* + PF3*", "rev-vdW-DF2": [-0.04, 0.44, 8.1, 8.9, 9.5], "r²SCAN+rVV10": [0.0, 0.52, 7.3, 8.3, 8.9], "optB88-vdW": [-0.04, 0.46, 7.9, 8.8, 9.4], "RPBE": [-0.13, 0.47, 7.9, 8.7, 9.3], "bonds_at_the_saddle": "Ru–F 3.34 Å", "log10_prefactor": 12.8}, {"step": "PF3* → PF2* + F*", "times": "5", "rev-vdW-DF2": [-0.05, 0.91, 3.2, 4.9, 6.1], "r²SCAN+rVV10": [-0.09, 0.92, 3.1, 4.8, 5.9], "optB88-vdW": [-0.01, 0.94, 2.9, 4.6, 5.8], "RPBE": [0.13, 1.07, 1.5, 3.5, 4.9], "bonds_at_the_saddle": "F–P 2.11 Å", "log10_prefactor": 12.9}, {"step": "PF2* → PF* + F*", "times": "5", "rev-vdW-DF2": [-0.2, 0.62, 6.5, 7.6, 8.4], "r²SCAN+rVV10": [-0.28, 0.7, 5.6, 6.9, 7.8], "optB88-vdW": [-0.19, 0.62, 6.5, 7.7, 8.5], "RPBE": [-0.06, 0.73, 5.4, 6.7, 7.6], "bonds_at_the_saddle": "P–F 2.14 Å", "log10_prefactor": 13.1}, {"step": "PF* → F* + P*", "times": "5", "rev-vdW-DF2": [0.04, 0.87, 4.0, 5.6, 6.7], "r²SCAN+rVV10": [-0.04, 0.96, 3.0, 4.8, 6.0], "optB88-vdW": [-0.01, 0.82, 4.6, 6.1, 7.1], "RPBE": [0.21, 0.98, 2.9, 4.7, 5.9], "bonds_at_the_saddle": "F–P 2.16 Å", "log10_prefactor": 13.3}, {"step": "Ru* → Ru(s)", "reaction_energy_eV": {"rev-vdW-DF2": -1.34, "r²SCAN+rVV10": -1.37, "optB88-vdW": -1.26, "RPBE": -1.24}}]}, {"dose": "HI", "sum": "15 HI(g) + 15 F* → 15 HF(g) + 15 I*", "steps": [{"step": "HI(g) → HI*", "times": "15", "rev-vdW-DF2": [-0.78, 0.0, 4.9, 4.8, 4.8], "r²SCAN+rVV10": [-0.9, 0.0, 4.9, 4.8, 4.8], "optB88-vdW": [-0.77, 0.0, 4.9, 4.8, 4.8], "RPBE": [-0.17, 0.0, 4.7, 4.5, 4.5]}, {"step": "HI* → H* + I*", "times": "15", "note": "Its top isn't a converged saddle, but is held where a learned potential's was.", "rev-vdW-DF2": [-2.42, 0.0, 12.5, 12.5, 12.5], "r²SCAN+rVV10": [-2.64, 0.0, 12.5, 12.5, 12.5], "optB88-vdW": [-2.32, 0.0, 12.4, 12.4, 12.4], "RPBE": [-2.24, 0.02, 12.3, 12.3, 12.3], "log10_prefactor": 12.5}, {"step": "F* + H* → HF*", "times": "15", "rev-vdW-DF2": [0.79, 1.14, 1.8, 3.9, 5.3], "r²SCAN+rVV10": [0.95, 1.31, 0.1, 2.4, 4.1], "optB88-vdW": [0.78, 1.16, 1.6, 3.7, 5.2], "RPBE": [0.57, 1.05, 2.9, 4.7, 6.1], "bonds_at_the_saddle": "F–H 1.29 Å", "log10_prefactor": 13.9}, {"step": "HF* → HF(g)", "times": "15", "rev-vdW-DF2": [0.22, 0.22, 11.9, 12.2, 12.3], "r²SCAN+rVV10": [0.33, 0.33, 10.7, 11.2, 11.5], "optB88-vdW": [0.23, 0.23, 11.7, 12.0, 12.2], "RPBE": [-0.04, 0.0, 13.0, 13.1, 13.1], "log10_prefactor": 14.1}]}, {"dose": "H2", "sum": "15 H2(g) + 15 I* + 5 P* → 5 PH3(g) + 15 HI(g)", "steps": [{"step": "H2(g) → H2*", "times": "15", "rev-vdW-DF2": [-0.52, 0.0, 5.8, 5.7, 5.7], "r²SCAN+rVV10": [-0.69, 0.0, 5.8, 5.7, 5.7], "optB88-vdW": [-0.44, 0.0, 5.8, 5.7, 5.7], "RPBE": [-0.28, 0.0, 5.8, 5.7, 5.7]}, {"step": "H2* → 2 H*", "times": "15", "rev-vdW-DF2": [-0.71, 0.04, 13.0, 13.1, 13.1], "r²SCAN+rVV10": [-0.77, 0.02, 13.0, 13.1, 13.1], "optB88-vdW": [-0.67, 0.05, 13.0, 13.1, 13.1], "RPBE": [-0.66, 0.04, 13.0, 13.1, 13.1], "bonds_at_the_saddle": "H–H 1.18 Å", "log10_prefactor": 13.4}, {"step": "H* + I* → HI*", "times": "15", "note": "Its top isn't a converged saddle, but is held where a learned potential's was.", "rev-vdW-DF2": [2.42, 2.42, -12.0, -7.5, -4.3], "r²SCAN+rVV10": [2.64, 2.64, -14.4, -9.5, -6.0], "optB88-vdW": [2.32, 2.32, -11.1, -6.7, -3.7], "RPBE": [2.24, 2.25, -10.3, -6.1, -3.2], "log10_prefactor": 13.7}, {"step": "HI* → HI(g)", "times": "15", "rev-vdW-DF2": [0.78, 0.78, 6.7, 8.0, 8.9], "r²SCAN+rVV10": [0.9, 0.9, 5.5, 7.0, 8.1], "optB88-vdW": [0.77, 0.77, 6.8, 8.1, 9.0], "RPBE": [0.17, 0.17, 13.0, 13.1, 13.1], "log10_prefactor": 14.9}, {"step": "H* + P* → PH*", "times": "5", "rev-vdW-DF2": [0.6, 0.72, 5.9, 7.3, 8.2], "r²SCAN+rVV10": [0.63, 0.82, 4.9, 6.4, 7.5], "optB88-vdW": [0.57, 0.71, 6.1, 7.4, 8.3], "RPBE": [0.51, 0.65, 6.7, 7.9, 8.8], "bonds_at_the_saddle": "P–H 1.91 Å", "log10_prefactor": 13.6}, {"step": "PH* + H* → PH2*", "times": "5", "rev-vdW-DF2": [0.68, 0.91, 2.8, 4.6, 5.8], "r²SCAN+rVV10": [0.76, 0.99, 2.0, 3.9, 5.2], "optB88-vdW": [0.69, 0.83, 3.6, 5.2, 6.4], "RPBE": [0.66, 0.81, 3.8, 5.4, 6.5], "bonds_at_the_saddle": "P–H 1.45 Å", "log10_prefactor": 12.6}, {"step": "PH2* + H* → PH3*", "times": "5", "rev-vdW-DF2": [1.2, 1.25, -2.1, 0.5, 2.4], "r²SCAN+rVV10": [1.35, 1.39, -3.6, -0.7, 1.4], "optB88-vdW": [0.98, 1.06, -0.1, 2.2, 3.8], "RPBE": [0.95, 1.06, 0.0, 2.3, 3.9], "bonds_at_the_saddle": "P–H 1.44 Å", "log10_prefactor": 11.5}, {"step": "PH3* → PH3(g)", "times": "5", "rev-vdW-DF2": [1.64, 1.64, -1.2, 1.6, 3.6], "r²SCAN+rVV10": [1.85, 1.85, -3.4, -0.2, 2.0], "optB88-vdW": [1.61, 1.61, -0.8, 1.9, 3.8], "RPBE": [1.07, 1.07, 4.9, 6.6, 7.9], "log10_prefactor": 16.0}]}]}, "competing_reactions": {"fastest_steps_of_each_reactant_and_ligand": {"Ru(PF3)5*": [{"step": "Ru(PF3)5* → Ru(PF3)5(g)", "rev-vdW-DF2": [0.51, 0.51, 13.0, 13.1, 13.1], "r²SCAN+rVV10": [0.79, 0.79, 10.0, 11.2, 12.1], "optB88-vdW": [0.74, 0.74, 10.5, 11.6, 12.4], "RPBE": [-0.42, 0.0, 13.0, 13.1, 13.1], "log10_prefactor": 17.5}, {"step": "Ru(PF3)5* → Ru(PF3)4* + PF3*", "values": "as above"}], "HI*": [{"step": "HI* → H* + I*", "values": "as above"}, {"step": "HI* → HI(g)", "values": "as above"}], "H2*": [{"step": "H2* → 2 H*", "values": "as above"}, {"step": "H2* → H2(g)", "rev-vdW-DF2": [0.52, 0.52, 9.1, 9.9, 10.5], "r²SCAN+rVV10": [0.69, 0.69, 7.3, 8.5, 9.3], "optB88-vdW": [0.44, 0.44, 9.9, 10.6, 11.1], "RPBE": [0.28, 0.28, 11.6, 12.0, 12.3], "log10_prefactor": 14.5}], "PF3*": [{"step": "PF3* → PF2* + F*", "values": "as above"}, {"step": "PF3* → PF3(g)", "rev-vdW-DF2": [1.81, 1.81, -1.8, 1.3, 3.5], "r²SCAN+rVV10": [2.24, 2.24, -6.4, -2.5, 0.3], "optB88-vdW": [1.8, 1.8, -1.7, 1.5, 3.6], "RPBE": [1.21, 1.21, 4.6, 6.6, 8.0], "log10_prefactor": 17.2}]}, "the_precursor_alone": {"about": "One dose and purge of the precursor on the clean face at 400 °C, in rev-vdW-DF2's simulation.", "gases_given_off_less_taken_up_per_nm2": {"Ru(PF3)5(g)": -0.051}, "left_on_each_nm2": {"F*": 0.75, "P*": 0.24}, "one_of_its_routes": "Ru(PF3)5(g) → Ru(s) + 15 F* + 5 P*", "steps": [{"step": "Ru(PF3)5(g) → Ru(PF3)5*", "values": "as above"}, {"step": "Ru(PF3)5* → Ru(PF3)4* + PF3*", "values": "as above"}, {"step": "Ru(PF3)4* → Ru(PF3)3* + PF3*", "values": "as above"}, {"step": "Ru(PF3)3* → Ru(PF3)2* + PF3*", "values": "as above"}, {"step": "Ru(PF3)2* → Ru(PF3)* + PF3*", "values": "as above"}, {"step": "Ru(PF3)* → Ru* + PF3*", "values": "as above"}, {"step": "PF3* → PF2* + F*", "times": "5", "values": "as above"}, {"step": "PF2* → PF* + F*", "times": "5", "values": "as above"}, {"step": "PF* → F* + P*", "times": "5", "values": "as above"}, {"step": "Ru* → Ru(s)", "values": "as above"}]}, "by_thermodynamics": {"about": "Each reactant's most favourable overall reaction by itself or with the film, whatever its rate, among the calculated solids and this network's gases, by rev-vdW-DF2's free energy at 300 °C.", "Ru(PF3)5": {"reaction": "Ru(PF3)5(g) → Ru(s) + 5 PF3(g)", "electronic energy, and free energy at 200, 300 and 400 °C with each gas at 1 bar, in eV": {"rev-vdW-DF2": [2.3, -1.19, -1.85, -2.49], "r²SCAN+rVV10": [3.52, 0.03, -0.62, -1.26], "optB88-vdW": [2.31, -1.18, -1.83, -2.47], "RPBE": [1.59, -1.9, -2.55, -3.19]}, "agreement": "The functionals agree on the sign at 300 °C, where they differ by up to 1.93 eV, or 113% of its mean size."}, "HI": "none", "H2": "none"}, "decomposition_in_the_gas": {"method": "Single points in Gaussian bases in our DFT code, on PBE0-D3(BJ) structures, for the single steps that a search with the learned potential OrbMol-v2 found likeliest. Saddles have transition-state theory's rates, and bonds that break without one a ceiling, from rejoining at every collision. The rates are for 10 Pa of the vapour in 100 Pa of N2, and are forward ones alone, so less is lost where the products rejoin. Surfaces, chains and routes of several steps aren't counted, and can be far faster. Against 5 measured rates of silanes' and aluminium alkyls' eliminations at high pressure, the rates were off by a mean factor of 18.1 in ωB97M-V, 19.8 in PBE0-D3(BJ) and 86.0 in r²SCAN-D4. As free-energy barriers, in ωB97M-V, 8 differences between them of over 0.2 eV (0.68 on average) were 29% off, and 100% had the right sign. So ωB97M-V missed our pass mark (tenfold, with differences under 50% off and 85% right in sign). No transition metal's rate was checked, nor the slowing at low pressure. These rates aren't in the simulation.", "Ru(PF3)5": {"fastest_at_400_°C": "Ru(PF3)5 → Ru(PF3)4 + PF3", "log10 of a ceiling on the calculated channels' forward rate per second at 200, 300 and 400 °C": {"ωB97M-V": [0.1, 3.6, 5.9], "PBE0-D3(BJ)": [-0.6, 3.0, 5.4], "r²SCAN-D4": [-0.4, 3.1, 5.6], "ωB97M(2)": [-1.1, 2.5, 5.1], "CCSD(T)": [0.0, 3.5, 5.9]}}, "HI": {"fastest_at_400_°C": "HI → H + I", "log10 of a ceiling on the calculated channels' forward rate per second at 200, 300 and 400 °C": {"ωB97M-V": [-24.1, -18.8, -15.0], "PBE0-D3(BJ)": [-24.3, -18.9, -15.1], "r²SCAN-D4": [-24.6, -19.2, -15.3], "ωB97M(2)": [-24.9, -19.4, -15.6], "CCSD(T)": [-25.1, -19.6, -15.7]}}, "H2": {"fastest_at_400_°C": "H2 → 2 H", "log10 of a ceiling on the calculated channels' forward rate per second at 200, 300 and 400 °C": {"ωB97M-V": [-39.8, -31.6, -25.8], "PBE0-D3(BJ)": [-38.0, -30.1, -24.5], "r²SCAN-D4": [-39.4, -31.3, -25.6], "ωB97M(2)": [-39.8, -31.6, -25.8], "CCSD(T)": [-40.2, -31.9, -26.1]}}}}, "simulated_growth": {"about": "Simulated every 25 °C. Growth is the metal's atoms a nm² in the last cycle, and counts from 0.15. It's unlimited, as in chemical vapour deposition, if it's over 30 or if a dose of the precursor by itself still deposits over a quarter as much after 200 to 1,900 s of it, on the shared steps, which lack any traps or routes that this cycle's add. That deposit may then still be changing, by tenfold or more. What one reactant deposits otherwise is named at about that share, and etching is a net loss of the metal. Such rates assume an endless supply of gas. Self-limited growth needn't be saturated, since the cycle may clear the residues that stop a reactant by itself. A window is where growth is self-limited, the metal's share of the deposit is within 9 at.% of the film's, the precursor doesn't go on depositing with its residues, and no foreign solid is named. One is named only if it's favoured at the end of every dose (in unlimited growth, of the precursor's), among the elements and the incomplete set of compounds, nearly all binary, that were calculated. The face also has to hold over one atom a nm² of each of its foreign elements, even if only in whole ligands, so a solid may be favoured within a window too. Of several, the one that gains most for each of its atoms is named, though another may be more stable. All four functionals put every checked deposition from a halide, a carbonyl or RuO4 too far uphill, by about half of its enthalpy's mean size, so a lack of growth, or etching, may be false even where they agree.", "rev-vdW-DF2": {"outcomes": {"50 to 650 °C": "no growth of Ru"}, "°C": [100, 150, 200, 250, 300, 350, 400], "Ru in a cycle": [0, 0, 0, 0, 0, 0, 0], "Ru from the precursor alone": [0, 0, 0, 0, 0, 0, 0.0098], "at_400_°C_where_the_cycles_give_no_growth": {"left_on_each_nm2": {"I*": 6.8, "P*": 1.9}, "most_limiting_step": "The face is still slowly filling with P, of which the doses remove less than they bring."}}, "r²SCAN+rVV10": {"outcomes": {"50 to 650 °C": "no growth of Ru"}, "°C": [100, 150, 200, 250, 300, 350, 400], "Ru in a cycle": [0, 0, 0, 0, 0, 0, 0], "Ru from the precursor alone": [0, 0, 0, 0, 0.005, 0.017, 0.05], "at_400_°C_where_the_cycles_give_no_growth": {"left_on_each_nm2": {"I*": 6.9, "P*": 5.2}, "most_limiting_step": "The face is still slowly filling with P, of which the doses remove less than they bring."}}, "optB88-vdW": {"outcomes": {"50 to 650 °C": "no growth of Ru"}, "°C": [100, 150, 200, 250, 300, 350, 400], "Ru in a cycle": [0, 0, 0, 0, 0, 0, 0], "Ru from the precursor alone": [0, 0, 0, 0.0085, 0.038, 0.11, 0.23], "still_changing_in_the_last_cycle": "525 to 650 °C", "at_400_°C_where_the_cycles_give_no_growth": {"left_on_each_nm2": {"I*": 6.7, "P*": 4.0}, "most_limiting_step": "The face is still slowly filling with P, of which the doses remove less than they bring."}}, "RPBE": {"outcomes": {"50 to 650 °C": "no growth of Ru"}, "°C": [100, 150, 200, 250, 300, 350, 400], "Ru in a cycle": [0, 0, 0, 0, 0, 0, 0], "Ru from the precursor alone": [0, 0, 0, 0, 0, 0, 0], "at_400_°C_where_the_cycles_give_no_growth": {"left_on_each_nm2": {"I*": 4.4}}}, "rev-vdW-DF2, if every adsorbate crowds every other": {"50 to 650 °C": "no growth of Ru"}, "rev-vdW-DF2, if a metal atom can join or leave the film with one halogen, as at a kink": {"50 to 650 °C": "no growth of Ru"}}, "one_simulated_cycle": {"about": "Cycle 100 of rev-vdW-DF2's simulation at 400 °C, on each nm². Only the largest amounts are given.", "doses": [{"dose": "Ru(PF3)5", "gases_given_off_less_taken_up": {}, "left_after_its_purge": {"I*": 6.8, "P*": 1.9}}, {"dose": "HI", "gases_given_off_less_taken_up": {"HI(g)": -120, "H2(g)": 60, "I2(g)": 60, "I(g)": 0.79, "HF(g)": 0.013}, "left_after_its_purge": {"I*": 6.9, "P*": 1.9}}, {"dose": "H2", "gases_given_off_less_taken_up": {"HI(g)": 0.082, "H2(g)": -0.041}, "left_after_its_purge": {"I*": 6.8, "P*": 1.9}}]}, "simulated_window_up_to_400_°C": {"rev-vdW-DF2": "none", "r²SCAN+rVV10": "none", "optB88-vdW": "none", "RPBE": "none", "agreement": "No functional has one.", "rev-vdW-DF2, if every adsorbate crowds every other": "none", "rev-vdW-DF2, if a metal atom can join or leave the film with one halogen, as at a kink": "none"}}